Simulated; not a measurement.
{"formula": "Ba4AlSbO8", "space_group": "Cmmm", "property": "orbital make-up of the electronic states", "method": {"name": "r²SCAN, with Löwdin's projections of the states", "program": "our DFT code", "known_error": "In our tests on 61 crystals, our DFT code and VASP agreed within 0.05 eV on a centre and 1 point on a share nine times in ten, but another choice of orbitals often changes a share by 10 to 60% of itself, and typically moves a centre by 0.1 eV, or by 0.3 for an early metal's d and 0.7 for a metal's p."}, "notes": ["Our DFT code projects the states on free atoms' orbitals, made orthogonal by Löwdin's method, and our own script averages over energy, so counts and shares are approximate.", "A shell's centre is the mean energy of the middle 80% of its filled states, over all its element's atoms, and its marks are the means around their 10% and 90% points. Its count includes its share of the bonds, so a formally empty shell has one too.", "What a shell has below the lowest energy that is counted, as in the 2s bands of N, O and F, is left out, so its count can be short.", "Energies are from the valence-band top, and states are counted down to −12 eV, or −17 for Ba 5p and Sb 5s. A shell may have gaps between its marks, so its centre is a mean and needn't be a level. Weight in a distant band can pull a mark far out, and the centre too.", "The shares of the highest filled and the lowest empty state are means over any states that are degenerate with them. Those within 0.3 eV can differ, since a flatter band nearby can outweigh that state.", "The rest of the states lies in shells that aren't named, such as most elements' outer s, or in no orbital, as between the atoms. At the lowest empty state it is so large that the named shells are a poor description. Most metals' empty p shells aren't projected on, so their neighbours' counts and shares take in part of that weight.", "The empty d shell of Ba is projected on for the shares, and not for the counts.", "The d shell of Ba is wide enough to take in part of the neighbours' states, so its weight in the filled states can be too high.", "These states are calculated without spin–orbit coupling, which would split Ba 5p and Sb 5p.", "The remaining notes are on the crystal's structure and ground state.", "The gap in r²SCAN is typically 20 to 30% too narrow, by our tests."], "values": {"filled_shells": {"Ba 5p": {"electrons_per_atom": 5.9, "centre_eV": -10.82, "lower_mark_eV": -11.3, "upper_mark_eV": -9.6}, "Al 3p": {"electrons_per_atom": 0.7, "centre_eV": -3.71, "lower_mark_eV": -8.1, "upper_mark_eV": -1.5}, "Sb 5s": {"electrons_per_atom": 0.7, "centre_eV": -8.19, "lower_mark_eV": -8.8, "upper_mark_eV": -6.9}, "Sb 5p": {"electrons_per_atom": 1.1, "centre_eV": -4.83, "lower_mark_eV": -6.5, "upper_mark_eV": -3.1}, "O 2p": {"electrons_per_atom": 5.3, "centre_eV": -1.92, "lower_mark_eV": -5.0, "upper_mark_eV": -0.4}}, "shares_within_0.3_eV_of_the_valence_band_top_percent": {"O 2p": 91, "Ba 5d": 4, "the rest": 5}, "shares_within_0.3_eV_of_the_conduction_band_bottom_percent": {"Ba 5d": 36, "O 2p": 18, "Sb 5s": 16, "the rest": 30}, "shares_of_the_highest_filled_state_percent": {"O 2p": 90, "Ba 5d": 3, "Al 3p": 1, "the rest": 6}, "shares_of_the_lowest_empty_state_percent": {"O 2p": 23, "Sb 5s": 22, "Ba 5d": 4, "the rest": 51}}, "structure": {"cell": {"a": 5.702, "b": 13.236, "c": 5.696}, "sites": [["Ba", "4i", 0, 0.3521, 0], ["Ba", "4j", 0, 0.1441, 0.5], ["Al", "2a", 0, 0, 0], ["Sb", "2c", 0.5, 0, 0.5], ["O", "4i", 0, 0.1434, 0], ["O", "4j", 0, 0.3487, 0.5], ["O", "8o", 0.2512, 0, 0.2513]], "relaxed_in": "r²SCAN", "starting_structure": "a calculated one, made by putting other elements into a structure from the Materials Project or the Crystallography Open Database and relaxing it with the learned potential PET-OMat"}, "ground_state": {"method": "r²SCAN", "program": "our DFT code", "energy_above_hull_meV_per_atom": 0, "magnetic_order": "none"}, "notes_on_the_results": {"notes": ["The highest energy at which Ba 5p holds most of the states is −10.43 eV, and the next band begins 1.75 eV above that."]}, "run_times": {"this_property": ["Our DFT code, r²SCAN single point with density of states, 2 runs (14 atoms, 5×5×5 k-mesh, 1,210-point k-mesh for the density of states): 26 to 30 s each on 16 vCPUs (AMD EPYC).", "Of these, the runs added for the analysis of the shells (methods run: r²SCAN) used 6.9 vCPU-minutes.", "Of these, the runs added for the analysis of the band edges (methods run: r²SCAN) used 8.0 vCPU-minutes.", "A calculation may also rest on runs that weren't added for it."]}}